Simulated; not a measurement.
{"formula": "TbNi2B2C", "space_group": "I4/mmm", "property": "relaxed structure and formation energy", "method": {"name": "r²SCAN", "program": "our DFT code", "known_error": "On compounds of trivalent lanthanides with 4f in the core in our tests, it missed measured volumes by 1.5% and five formation enthalpies by 0.1 eV per atom on average. Its competing phases and elements may have used any of our builds. Put on one zero, their energies agreed within 0.13 meV per atom in nine of ten, but about one magnetic run in fifty ended in another state."}, "notes": ["A learned potential took the relaxation's first steps, and DFT finished it. No distortion of lower symmetry was looked for, except any that an order of spins or orbitals brings, so the crystal may be unstable against one.", "The hull is built from a list of measured and predicted phases of these elements, in the same method. Most of those were relaxed by a learned potential and then loosely by DFT, which in a few left the potential's cell as it was.", "The states at the Fermi level are averaged over about 0.1 eV.", "Our list of phases has no other structure of this formula, so none was compared.", "Tb is calculated as trivalent, with its 4f electrons held in the core, so their moment and levels are left out. Its PAW file is pslibrary's, regenerated with an added f projector that was set by agreement with VASP.", "Holding 4f in the core leaves false steps in formation energy from one lanthanide to the next. The energy above the hull mostly cancels these steps. A frozen 4f shell overstates the lanthanides' contraction."], "structure": {"cell": {"a": 3.54, "c": 10.314}, "sites": [["Tb", "2a", 0, 0, 0], ["Ni", "4d", 0, 0.5, 0.25], ["B", "4e", 0, 0, 0.3554], ["C", "2b", 0, 0, 0.5]], "relaxed_in": "r²SCAN", "before_relaxation": {"source": "a measured one from the Crystallography Open Database", "space_group": "I4/mmm", "cell": {"a": 3.548, "c": 10.448}, "sites": [["Tb", "2a", 0, 0, 0], ["Ni", "4d", 0, 0.5, 0.25], ["B", "4e", 0, 0, 0.3575], ["C", "2b", 0, 0, 0.5]]}}, "values": {"formation_energy_eV_per_atom": -0.569, "energy_above_hull_meV_per_atom": 0, "band_gap_eV": 0.0, "states_at_fermi_level_per_eV_per_atom": 0.51, "unenhanced_sommerfeld_coefficient_mJ_per_K2_per_mol_of_atoms": 1.2, "density_g_per_cm3": 7.96, "volume_Å3_per_atom": 10.77, "magnetic_order_without_4f_moments": "none", "dimensions_of_bonding": 3, "is_polar": false, "nearest_neighbours_Å": {"B–C": 1.49, "Ni–B": 2.08, "Tb–C": 2.5}, "neighbours": {"Tb": "4 C at 2.50 Å, 8 B at 2.91 Å, 8 Ni at 3.13 Å and 4 Tb at 3.54 Å [2 more B at 3.67 Å]", "Ni": "4 B at 2.08 Å, 4 Ni at 2.50 Å and 4 Tb at 3.13 Å [NiB₄ tetrahedron, angles 106 to 117°]", "B": "1 C at 1.49 Å and 4 Ni at 2.08 Å", "C": "2 B at 1.49 Å (180° apart) and 4 Tb at 2.50 Å"}, "lowest_mixture_of_other_formulas": [{"formula": "Tb3Ni4B4C3", "space_group": "I4/mmm", "share_of_atoms": 0.544, "formation_energy_eV_per_atom": -0.591, "structure_is_from": "OQMD"}, {"formula": "TbNi12B6", "space_group": "R-3m", "share_of_atoms": 0.264, "formation_energy_eV_per_atom": -0.403, "structure_is_from": "the Materials Project"}, {"formula": "TbB2C2", "space_group": "P4/mbm", "share_of_atoms": 0.125, "formation_energy_eV_per_atom": -0.552, "structure_is_from": "the Materials Project"}, {"formula": "TbNiB4", "space_group": "I4/mmm", "share_of_atoms": 0.067, "formation_energy_eV_per_atom": -0.645, "structure_is_from": "the Materials Project"}], "energy_above_that_mixture_meV_per_atom": -29}, "measured": ["Measured at an unlisted temperature: a = 3.548 Å and c = 10.448 Å (Physica C (Amsterdam) 314, 43, 1999; COD 1521228). The relaxed volume is 1.7% smaller. In the measured cell, the relaxed fractional coordinates put every atom within 0.03 Å of its measured place.", "The measured magnetic order of its Tb atoms is antiferromagnetic, k = (6/11, 0, 0), with weak ferromagnetism, down to about 1.7 K, by resonant magnetic x-ray scattering, on a single crystal (Detlefs et al., arXiv:cond-mat/0306742, 2003). The calculation holds the 4f electrons of Tb in the core, and so leaves out their moments.", "The measured ordered moment of its Tb atoms is 7.78 ± 0.28 μB, in a squared-up spin-density wave, at 1.7 K, by neutron diffraction, on a polycrystal (Lynn et al., Physical Review B, 1997). The calculation holds the 4f electrons of Tb in the core, and so leaves out their moments.", "The measured Néel temperature of its Tb atoms is 14.9 K, by neutron scattering (quoted by Detlefs et al., arXiv:cond-mat/0306742, 2003). The calculation holds the 4f electrons of Tb in the core, and so leaves out their moments.", "The measured direction of the moments of its Tb atoms is along a, at 1.7 K, by neutron diffraction, on a powder (Lynn et al., Physical Review B, 1997). The calculation holds the 4f electrons of Tb in the core, and so leaves out their moments.", "The measured effective moment of the f ion is 9.8 μB (quoted by ElMassalami et al., arXiv:0812.4330, 2008).", "A real order can be non-collinear, or repeat over a longer distance than any of the few arrangements that are calculated.", "Measured: volume 10.96 Å³/atom (diffraction)."], "notes_on_the_results": {"notes": ["Through its 4 C, Tb shares edges with 4 Tb, and corners with 4 Tb (Tb–C–Tb 180°). That count leaves out Ni and B.", "The formation energy is relative to hcp Tb (taken without spin, though weak 5d moments would lower that metal by about 20 meV per atom in r²SCAN with 4f frozen), ferromagnetic fcc Ni, α-rhombohedral B and graphite.", "The relaxed crystal is itself among the listed phases, one from the Materials Project, and the Materials Project or the COD lists a sample in its space group.", "No lower state came from starting with parallel or opposed spins."]}, "run_times": {"relaxation_and_ground_state": ["Our DFT code, r²SCAN single point, 11 runs: from 6 s (6 atoms, 512 k-points, light settings) to 17 s (12 atoms, 256 k-points, spin-polarised, light settings) on 4 vCPUs, summing to 2.0 min.", "Our DFT code, r²SCAN relaxation (6 atoms, 576 k-points, 5 steps): 12 s on 4 vCPUs (AMD EPYC).", "Our DFT code, r²SCAN relaxation (6 atoms, 1,600 k-points, 4 steps): 9 s on 16 vCPUs (AMD EPYC).", "Our DFT code, r²SCAN single point with band energies (6 atoms, 800 k-points, bands at 278 k-points): 15 s on 4 vCPUs (AMD EPYC).", "Together these used 12 vCPU-minutes."]}}